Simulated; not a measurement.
{"formula": "HfAgAu", "space_group": "I4mm", "property": "orbital make-up of the electronic states", "method": {"name": "r²SCAN, with Löwdin's projections of the states", "program": "our DFT code", "known_error": "In our tests on 61 crystals, our DFT code and VASP agreed within 0.05 eV on a centre and 1 point on a share nine times in ten, but another choice of orbitals often changes a share by 10 to 60% of itself, and typically moves a centre by 0.1 eV, or by 0.3 for an early metal's d and 0.7 for a metal's p."}, "notes": ["Our DFT code projects the states on free atoms' orbitals, made orthogonal by Löwdin's method, and our own script averages over energy, so counts and shares are approximate.", "A shell's centre is the mean energy of the middle 80% of its filled states, over all its element's atoms, and its marks are the means around their 10% and 90% points. Its count includes its share of the bonds, so a formally empty shell has one too.", "Energies are from the Fermi level, and states are counted down to −12 eV, or −17 for Hf 5d. A shell may have gaps between its marks, so its centre is a mean and needn't be a level. Weight in a distant band can pull a mark far out, and the centre too.", "Densities of states are of both spins, and are converged to about 5%, except beside narrow peaks and in dips. Those at the Fermi level are averaged over about 0.1 eV, so beside a steep edge they take in its tail.", "The rest of the states lies in shells that aren't named, such as most elements' outer s, or in no orbital, as between the atoms. Most metals' empty p shells aren't projected on, so their neighbours' counts and shares take in part of that weight.", "These states are calculated without spin–orbit coupling, which would split Au 5d and Hf 5d."], "caution": "The crystal's structure or ground state is in some doubt; see the notes after the results.", "values": {"filled_shells": {"Hf 5d": {"electrons_per_atom": 3.2, "centre_eV": -3.07, "lower_mark_eV": -6.9, "upper_mark_eV": -0.5}, "Ag 4d": {"electrons_per_atom": 9.7, "centre_eV": -5.96, "lower_mark_eV": -7.1, "upper_mark_eV": -4.6}, "Au 5d": {"electrons_per_atom": 9.5, "centre_eV": -5.72, "lower_mark_eV": -7.0, "upper_mark_eV": -4.4}}, "states_at_the_fermi_level_per_eV_per_atom": 0.29, "mean_states_per_eV_per_atom_in_ranges_from_the_fermi_level": {"−1.5 to 0 eV": 0.33, "−0.3 to 0 eV": 0.26, "0 to 0.3 eV": 0.36, "0 to 1.5 eV": 0.79}, "shares_at_the_fermi_level_percent": {"Hf 5d": 73, "Au 5d": 7, "Ag 4d": 4, "the rest": 16}, "states_at_the_fermi_level_per_eV_per_atom_of_its_element": {"Hf 5d": 0.63, "Ag 4d": 0.036, "Au 5d": 0.057}}, "structure": {"cell": {"a": 3.534, "c": 8.813}, "sites": [["Hf", "2a", 0, 0, 0], ["Ag", "2a", 0, 0, 0.3274], ["Au", "2a", 0, 0, 0.6654]], "relaxed_in": "r²SCAN", "starting_structure": "a calculated one from the Open Quantum Materials Database"}, "ground_state": {"method": "r²SCAN", "program": "our DFT code", "energy_above_hull_meV_per_atom": 75, "magnetic_order": "ferromagnetic", "kind_of_order_is_decided_in_this_method": false}, "notes_on_the_results": {"notes": ["Within 1.5 eV of the Fermi level the density of states, per eV and atom and averaged over about 0.1 eV, is highest (1.24) at +1.20 eV. Within 1.5 eV of the Fermi level it is lowest (0.26) at −0.20 eV.", "The remaining notes are on the crystal's structure and ground state.", "The magnetic order is undecided, since the lowest states are too close to rank with confidence. DFT often gives a metal weak moments that the real one lacks, so this one's may not be real."]}, "run_times": {"this_property": ["Our DFT code, r²SCAN single point with density of states (3 atoms, 11×11×11 k-mesh, 20×20×20 k-mesh for the density of states, spin-polarised): 33 s on 16 vCPUs (AMD EPYC)."]}}